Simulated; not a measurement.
{"formula": "LiB3O5", "space_group": "Pna2_1", "property": "relaxed structure and ground state", "method": {"name": "PBEsol", "program": "VASP 6.6.1", "in_general": "The crystal is relaxed with density functional theory in VASP, a plane-wave PAW code, using PBEsol, a GGA functional, with spin. DFT starts from a learned potential's guess (PET-MAD or PET-OMat) where that lies near the starting structure, and from the starting structure too where the guess goes far. A few collinear magnetic orders are tried wherever a moment survives, and the relaxation keeps the starting symmetry unless such an order lowers it. All this is at 0 K, for perfectly ordered crystals, without zero-point energy, spin–orbit coupling, a Hubbard U or long-range dispersion forces. VASP gives the energies, forces and stresses, and our own optimiser moves the atoms and the cell, with the stress corrected for the finite cutoff."}, "values": {"volume_Å3_per_atom": 8.94, "density_g_per_cm3": 2.46, "formation_energy_eV_per_atom": -2.478, "band_gap_eV": 6.35, "least_direct_gap_eV": 6.35, "magnetic_order": "none"}, "structure": {"cell": {"a": 8.386, "b": 7.353, "c": 5.221}, "sites": [["Li", "4a", 0.0819, 0.0682, 0], ["B", "4a", 0.0087, 0.6644, 0.1343], ["B", "4a", 0.1576, 0.7474, 0.7582], ["B", "4a", 0.1942, 0.4412, 0.9396], ["O", "4a", 0.0581, 0.7984, 0.9605], ["O", "4a", 0.0835, 0.5019, 0.138], ["O", "4a", 0.1162, 0.2929, 0.7922], ["O", "4a", 0.161, 0.8729, 0.5641], ["O", "4a", 0.2409, 0.5887, 0.7594]], "relaxed_in": "PBEsol", "starting_structure": "a measured one from the Crystallography Open Database", "before_relaxation": {"space_group": "Pna2_1", "cell": {"a": 8.444, "b": 7.378, "c": 5.142}, "sites": [["Li", "4a", 0.0872, 0.0667, 0], ["B", "4a", 0.0097, 0.6643, 0.1448], ["B", "4a", 0.1571, 0.7485, 0.7651], ["B", "4a", 0.1943, 0.4432, 0.9481], ["O", "4a", 0.0581, 0.7978, 0.9694], ["O", "4a", 0.0865, 0.5044, 0.152], ["O", "4a", 0.1161, 0.2954, 0.8008], ["O", "4a", 0.1613, 0.8748, 0.5707], ["O", "4a", 0.2388, 0.5903, 0.7646]]}}, "measured": ["Measured at 293 K: a = 8.444 Å, b = 7.378 Å and c = 5.142 Å (Acta Crystallographica B, 1997; COD 2101954). The relaxed volume is 0.5% larger. In the measured cell, the relaxed fractional coordinates put every atom within 0.07 Å of its measured place."], "notes_on_the_results": {"notes": ["Relaxed LiB₃O₅: space group Pna2_1, 36 atoms in the primitive cell, 8.94 Å³ per atom, 2.46 g/cm³", "Neighbours: Li has 4 O (2 at 2.00, 1 at 2.02 and 1 at 2.11 Å) [LiO₄, with angles of 93 to 141°; 2 more O at 2.77 to 2.85 Å]. B1 and B2 have 3 O at 1.35 to 1.40 Å. B3 has 4 O (1 at 1.46, 1 at 1.47 and 2 at 1.49 Å). O1, O3, O4 and O5 have 2 B at 1.36 to 1.49 Å (118 to 125° apart) and 1 Li at 2.00 to 2.11 Å. O2 has 2 B at 1.35 and 1.46 Å (124° apart). The shortest Li–Li distance is 3.12 Å.", "Formation energy: −2.478 eV per atom, from bcc Li (space group Im-3m), α-rhombohedral B (space group R-3m) and O₂ molecules.", "Magnetism: no moments survive from a start with parallel spins.", "Band gap (PBEsol): 6.35 eV, direct, at Γ."]}, "run_times": {"this_calculation": ["The learned potential PET-MAD, first guess at the structure, which DFT may not use (36 atoms): 16 s on 4 vCPUs (Intel Xeon).", "VASP, PBEsol single point, 2 runs (36 atoms): 52 s (16 k-points, spin-polarised, light settings) and 57 s (60 k-points) on 32 vCPUs (AMD EPYC).", "The learned potential PET-OMat, finite-difference Hessian to precondition DFT's relaxation (36 atoms): 11 s on 4 vCPUs (Intel Xeon).", "VASP, PBEsol relaxation (36 atoms, 16 k-points, 3 steps): 82 s on 32 vCPUs (AMD EPYC).", "VASP, PBEsol single point with band energies (36 atoms, 45 k-points, bands at 106 k-points): 3.4 min on 32 vCPUs (Intel Xeon).", "Together these used 3.5 vCPU-hours."]}}